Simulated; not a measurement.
{"formula": "Ba3AuO", "space_group": "C2/m", "property": "electric field gradients and quadrupole couplings", "method": {"name": "r²SCAN+rVV10", "program": "dft", "known_error": "These runs use's own PAW data, which differ from the ground state's."}, "notes": ["The gradients are for atoms at rest. Vzz is the tensor's principal value of largest size. A coupling is the size of eQVzz/h, for the isotope's tabulated quadrupole moment Q (Stone, IAEA, INDC(NDS)-0833, 2021). A site's number counts its element's sites in the structure's order.", "Spin–orbit coupling is left out, which can move the gradients at and beside Au. In our tests it moved some heavy elements' by next to nothing, and Bi's in Bi₂Se₃ by over half."], "caution": "Some of these results are doubtful; see the notes after them.", "structure": {"cell": {"a": 14.302, "b": 10.666, "c": 4.648, "beta": 90.86}, "sites": [["Ba", "4i", 0.1081, 0, 0.7873], ["Ba", "8j", 0.1192, 0.3118, 0.2208], ["Au", "4i", 0.2775, 0, 0.2583], ["O", "4g", 0, 0.1642, 0]], "relaxed_in": "r²SCAN+rVV10", "starting_structure": "a calculated one from the Alexandria database"}, "values": {"sites": {"Ba1": {"Vzz_1e21_V_per_m2": 17.2, "asymmetry": 0.94, "isotope": "137Ba", "quadrupole_coupling_size_MHz": 98.2, "highest_NQR_line_MHz": 55.8}, "Ba2": {"Vzz_1e21_V_per_m2": -16.9, "asymmetry": 0.1, "isotope": "137Ba", "quadrupole_coupling_size_MHz": 96.5, "highest_NQR_line_MHz": 48.3}, "Au": {"Vzz_1e21_V_per_m2": 28.5, "asymmetry": 0.13, "Vzz_axis": "at 44° to its shortest bond (to Ba)", "isotope": "197Au", "quadrupole_coupling_size_MHz": 377, "highest_NQR_line_MHz": 189}, "O": {"Vzz_1e21_V_per_m2": 2.69, "asymmetry": 0.19, "isotope": "17O", "quadrupole_coupling_size_MHz": 1.66, "highest_NQR_line_MHz": 0.495}}}, "ground_state": {"method": "r²SCAN+rVV10", "program": "dft", "energy_above_hull_meV_per_atom": 111, "magnetic_order": "none", "kind_of_order_is_decided_in_this_method": false}, "notes_on_the_results": {"notes": ["By Löwdin's projections in the DFT code, Au's d orbitals hold 9.70 electrons, and dxy + dx²−y² − (dxz + dyz)/2 − dz² is +0.01, with z along the axis of Vzz. These counts move charge from anions to cations, so they compare only between sites with like neighbours, and to about 0.03 electron. A positive imbalance makes Vzz more positive, but uneven p orbitals, which aren't counted, often outweigh it.", "The gradient at Au is less sure than the known error says. Those of linear gold(I) were 11 to 38% too small, and those of square-planar gold(III) up to 1.9 mm/s off, most of all where the measured one is near zero.", "At Ba1, Ba2 and O, a coarser mesh of k-points may change the gradient by up to a quarter, or by 0.04 × 10²¹ V/m² where it is small.", "Where the asymmetry is near 1, Vzz's sign and axis say little."]}, "run_times": {"this_property": ["r²SCAN+rVV10 single point with electric field gradients (10 atoms, 1,152 k-points): 91 s on 16 vCPUs (Intel Xeon).", "r²SCAN+rVV10 single point with electric field gradients on a coarser k-mesh as a check (10 atoms, 504 k-points): 1.8 min on 4 vCPUs (Intel Xeon).", "r²SCAN+rVV10 single point (10 atoms, 288 k-points): 12 s on 16 vCPUs (AMD EPYC).", "Together these used 34 vCPU-minutes."]}}